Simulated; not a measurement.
{"formula": "RbPO2F2", "space_group": "Pnma", "property": "phonon spectrum", "method": {"name": "harmonic phonons by finite displacements in r²SCAN", "program": "The DFT code for the forces and phonopy 4.13 for the interpolation, with our own scripts for the force constants and sums", "known_error": "In our tests of r²SCAN on insulators without moments, the highest optical frequency at Γ, without any longitudinal shift, was typically 1.3% from the measured one (91 crystals) and the entropy at 298 K 1.2% (62), with nine in ten within about 6 and 4%, but one soft polar mode was 30% too low."}, "notes": ["The force constants are from frozen waves at 8 distinct wavevectors, on a superlattice that is at least 13 Å across.", "The LO–TO splitting is from Born charges and ε∞ found by perturbation theory with r²SCAN.", "The optical frequencies at Γ are without the shift of the longitudinal modes.", "The sums over the modes are given whether or not the crystal survives to each temperature, and leave out anharmonicity and thermal expansion.", "An instability between the calculated wavevectors could be missed, as could a weak one to a uniform strain.", "The Debye temperature is that of a Debye spectrum with the same mean frequency, and can lie far from the usual one, which rests on the sound waves.", "The dispersion's lines are in the reciprocal axes of the conventional cell, and run from Γ up to the wave that doubles the primitive cell. A point with * is interpolated, which is least sure for the lowest branches, and can make a real mode imaginary. At ζ = 0 the longitudinal modes have their shift for that direction.", "Wavevectors q are in the reciprocal axes of the conventional cell.", "The remaining notes are on the crystal's structure and ground state.", "The gap in r²SCAN is typically 20 to 30% too narrow, by our tests."], "caution": "Some of these results are doubtful; see the notes after them.", "structure": {"cell": {"a": 7.932, "b": 6.562, "c": 7.727}, "sites": [["Rb", "4c", 0.1347, 0.25, 0.1415], ["P", "4c", 0.117, 0.25, 0.6836], ["O", "8d", 0.1165, 0.0529, 0.7757], ["F", "4c", 0.2677, 0.25, 0.5506], ["F", "4c", 0.4712, 0.25, 0.955]], "relaxed_in": "r²SCAN", "starting_structure": "a measured one from the Crystallography Open Database"}, "values": {"has_imaginary_modes": null, "highest_frequency_cm-1": 1366, "optical_frequencies_at_gamma_cm-1": [30, 34, 34, 38, 50, 52, 53, 54, 62, 62, 65, 67, 67, 76, 78, 83, 88, 88, 90, 93, 93, 95, 97, 99, 101, 107, 107, 111, 112, 114, 115, 122, 124, 339, 344, 344, 349, 350, 350, 351, 351, 478, 479, 481, 486, 487, 492, 499, 501, 502, 502, 502, 509, 797, 805, 808, 810, 812, 816, 840, 841, 1137, 1142, 1149, 1159, 1309, 1310, 1312, 1322], "highest_longitudinal_frequency_at_gamma_cm-1": 1366, "frequencies_at_zone_boundary_cm-1": {"q = (0, 1/2, 0)": [6, 6, 45, 45, 46, 46, 49, 49, 52, 52, 56, 56, 63, 63, 68, 68, 78, 78, 81, 81, 86, 86, 92, 92, 98, 98, 105, 105, 108, 108, 112, 112, 120, 120, 127, 127, 341, 341, 347, 347, 348, 348, 358, 358, 479, 479, 484, 484, 494, 494, 500, 500, 502, 502, 504, 504, 800, 800, 810, 810, 812, 812, 837, 837, 1139, 1139, 1149, 1149, 1313, 1313, 1350, 1350], "q = (0, 0, 1/2)": [20, 20, 30, 30, 37, 37, 49, 49, 53, 53, 56, 56, 62, 62, 64, 64, 78, 78, 81, 81, 91, 91, 96, 96, 98, 98, 105, 105, 108, 108, 113, 113, 120, 120, 123, 123, 342, 342, 346, 346, 349, 349, 351, 351, 479, 479, 482, 482, 490, 490, 498, 498, 506, 506, 512, 512, 800, 800, 812, 812, 828, 828, 837, 837, 1142, 1142, 1170, 1170, 1310, 1310, 1317, 1317], "q = (0, 1/2, 1/2)": [24, 24, 35, 35, 44, 44, 52, 52, 56, 56, 58, 58, 59, 59, 72, 72, 76, 76, 81, 81, 89, 89, 94, 94, 102, 102, 106, 106, 107, 107, 112, 112, 122, 122, 124, 124, 341, 341, 345, 345, 348, 348, 355, 355, 479, 479, 487, 487, 488, 488, 500, 500, 503, 503, 509, 509, 800, 800, 811, 811, 816, 816, 836, 836, 1140, 1140, 1152, 1152, 1313, 1313, 1343, 1343], "q = (1/2, 0, 0)": [29, 29, 36, 36, 44, 44, 48, 48, 56, 56, 57, 57, 61, 61, 66, 66, 71, 71, 74, 74, 88, 88, 88, 88, 97, 97, 101, 101, 109, 109, 117, 117, 118, 118, 131, 131, 345, 345, 346, 346, 348, 348, 350, 350, 483, 483, 489, 489, 491, 491, 500, 500, 501, 501, 506, 506, 802, 802, 807, 807, 826, 826, 860, 860, 1141, 1141, 1152, 1152, 1310, 1310, 1317, 1317], "q = (1/2, 1/2, 1/2)": [41, 41, 41, 41, 51, 51, 51, 51, 55, 55, 55, 55, 68, 68, 68, 68, 75, 75, 75, 75, 90, 90, 90, 90, 103, 103, 103, 103, 110, 110, 110, 110, 121, 121, 121, 121, 346, 346, 346, 346, 349, 349, 349, 349, 486, 486, 486, 486, 492, 492, 492, 492, 506, 506, 506, 506, 805, 805, 805, 805, 831, 831, 831, 831, 1145, 1145, 1145, 1145, 1326, 1326, 1326, 1326], "q = (1/2, 1/2, 0)": [42, 42, 42, 42, 47, 47, 47, 47, 53, 53, 53, 53, 70, 70, 70, 70, 74, 74, 74, 74, 87, 87, 87, 87, 106, 106, 106, 106, 108, 108, 108, 108, 121, 121, 121, 121, 346, 346, 346, 346, 351, 351, 351, 351, 486, 486, 486, 486, 494, 494, 494, 494, 504, 504, 504, 504, 804, 804, 804, 804, 831, 831, 831, 831, 1144, 1144, 1144, 1144, 1328, 1328, 1328, 1328], "q = (1/2, 0, 1/2)": [43, 43, 44, 44, 46, 46, 47, 47, 48, 48, 50, 50, 52, 52, 74, 74, 77, 77, 81, 81, 83, 83, 92, 92, 92, 92, 100, 100, 117, 117, 117, 117, 119, 119, 121, 121, 346, 346, 346, 346, 347, 347, 349, 349, 483, 483, 489, 489, 489, 489, 494, 494, 508, 508, 508, 508, 804, 804, 806, 806, 828, 828, 849, 849, 1146, 1146, 1157, 1157, 1313, 1313, 1314, 1314]}, "dispersion_cm-1": {"(ζ, 0, 0)": {"ζ = 0": [0, 0, 0, 30, 34, 34, 38, 50, 52, 53, 54, 62, 62, 67, 67, 67, 76, 78, 83, 89, 90, 91, 93, 93, 95, 97, 99, 101, 107, 107, 111, 112, 115, 122, 124, 140, 339, 344, 344, 349, 350, 350, 351, 351, 479, 481, 486, 487, 492, 499, 499, 501, 502, 503, 503, 509, 797, 806, 808, 812, 816, 840, 841, 869, 1137, 1142, 1149, 1159, 1309, 1310, 1312, 1322], "ζ = 1/4*": [16, 21, 27, 33, 37, 42, 44, 45, 53, 54, 56, 60, 61, 65, 65, 68, 73, 74, 78, 83, 87, 90, 90, 91, 93, 98, 100, 100, 110, 110, 110, 112, 121, 121, 123, 138, 341, 345, 345, 348, 349, 350, 350, 351, 481, 483, 485, 488, 491, 497, 499, 501, 501, 503, 504, 508, 798, 805, 806, 813, 817, 833, 851, 866, 1138, 1142, 1149, 1157, 1309, 1311, 1313, 1320], "ζ = 1/2": [29, 29, 36, 36, 44, 44, 48, 48, 56, 56, 57, 57, 61, 61, 66, 66, 71, 71, 74, 74, 88, 88, 88, 88, 97, 97, 101, 101, 109, 109, 117, 117, 118, 118, 131, 131, 345, 345, 346, 346, 348, 348, 350, 350, 483, 483, 489, 489, 491, 491, 500, 500, 501, 501, 506, 506, 802, 802, 807, 807, 826, 826, 860, 860, 1141, 1141, 1152, 1152, 1310, 1310, 1317, 1317]}, "(0, ζ, 0)": {"ζ = 0": [0, 0, 0, 30, 34, 34, 38, 50, 52, 53, 54, 62, 62, 65, 67, 67, 78, 79, 83, 88, 89, 90, 93, 93, 95, 97, 99, 101, 107, 107, 111, 112, 114, 115, 124, 155, 339, 344, 344, 349, 350, 350, 351, 351, 478, 479, 481, 487, 492, 497, 499, 501, 502, 502, 503, 509, 797, 805, 808, 810, 812, 816, 840, 841, 1137, 1142, 1149, 1159, 1309, 1310, 1322, 1366], "ζ = 1/4*": [20, 24, 24, 25, 42, 43, 46, 50, 53, 54, 58, 58, 59, 62, 69, 71, 77, 79, 81, 83, 86, 86, 86, 92, 97, 100, 101, 102, 110, 111, 112, 113, 115, 115, 122, 146, 340, 343, 345, 347, 349, 349, 355, 355, 479, 479, 482, 486, 493, 496, 500, 501, 501, 502, 502, 508, 798, 804, 809, 810, 811, 815, 838, 839, 1137, 1144, 1145, 1156, 1311, 1312, 1332, 1362], "ζ = 1/2": [6, 6, 45, 45, 46, 46, 49, 49, 52, 52, 56, 56, 63, 63, 68, 68, 78, 78, 81, 81, 86, 86, 92, 92, 98, 98, 105, 105, 108, 108, 112, 112, 120, 120, 127, 127, 341, 341, 347, 347, 348, 348, 358, 358, 479, 479, 484, 484, 494, 494, 500, 500, 502, 502, 504, 504, 800, 800, 810, 810, 812, 812, 837, 837, 1139, 1139, 1149, 1149, 1313, 1313, 1350, 1350]}, "(0, 0, ζ)": {"ζ = 0": [0, 0, 0, 30, 34, 34, 38, 50, 52, 53, 54, 62, 62, 65, 67, 67, 76, 78, 88, 88, 89, 93, 93, 95, 97, 99, 101, 106, 107, 107, 111, 112, 114, 122, 124, 130, 339, 344, 344, 349, 350, 351, 351, 351, 478, 479, 481, 486, 487, 492, 501, 502, 502, 502, 509, 514, 797, 805, 810, 812, 816, 833, 841, 841, 1137, 1149, 1159, 1176, 1309, 1310, 1312, 1322], "ζ = 1/4*": [15, 20, 25, 28, 30, 38, 39, 48, 50, 56, 57, 58, 61, 66, 66, 67, 75, 79, 83, 86, 90, 92, 94, 96, 96, 100, 100, 107, 107, 108, 112, 112, 115, 122, 124, 127, 340, 343, 345, 348, 350, 350, 351, 351, 479, 479, 481, 484, 489, 491, 499, 499, 505, 505, 510, 514, 798, 803, 811, 812, 820, 832, 839, 839, 1138, 1146, 1163, 1175, 1309, 1310, 1313, 1320], "ζ = 1/2": [20, 20, 30, 30, 37, 37, 49, 49, 53, 53, 56, 56, 62, 62, 64, 64, 78, 78, 81, 81, 91, 91, 96, 96, 98, 98, 105, 105, 108, 108, 113, 113, 120, 120, 123, 123, 342, 342, 346, 346, 349, 349, 351, 351, 479, 479, 482, 482, 490, 490, 498, 498, 506, 506, 512, 512, 800, 800, 812, 812, 828, 828, 837, 837, 1142, 1142, 1170, 1170, 1310, 1310, 1317, 1317]}}, "density_of_states": {"bin_width_cm-1": 100, "percent_of_modes": [36, 14, 0, 11, 11, 6, 0, 1, 10, 0, 0, 6, 0, 6]}, "mean_frequency_cm-1": 388, "mean_frequency_by_element_cm-1": {"Rb": 75, "P": 631, "O": 480, "F": 332}, "debye_temperature_of_the_mean_frequency_K": 744, "widest_gap_cm-1": 283, "branch_groups": [{"branches": 36, "range_cm-1": [0, 155], "kinetic_energy_percent": {"Rb": 33, "F": 31, "O": 25, "P": 10}}, {"branches": 8, "range_cm-1": [339, 358], "kinetic_energy_percent": {"F": 55, "O": 45}}, {"branches": 12, "range_cm-1": [478, 514], "kinetic_energy_percent": {"O": 47, "F": 33, "P": 20}}, {"branches": 8, "range_cm-1": [797, 869], "kinetic_energy_percent": {"F": 56, "P": 35}}, {"branches": 4, "range_cm-1": [1137, 1176], "kinetic_energy_percent": {"O": 71, "P": 28}}, {"branches": 4, "range_cm-1": [1309, 1366], "kinetic_energy_percent": {"O": 53, "P": 47}}], "zero_point_energy_meV_per_atom": 72.2, "vibrational_free_energy_meV_per_atom": {"50 K": 71, "100 K": 66, "200 K": 47, "298 K": 21, "600 K": -95, "1000 K": -301}, "vibrational_entropy_J_per_K_mol_atoms": {"50 K": 6.0, "100 K": 13.0, "200 K": 22.5, "298 K": 29.2, "600 K": 43.5, "1000 K": 55.3}, "isochoric_heat_capacity_J_per_K_mol_atoms": {"50 K": 8.3, "100 K": 11.8, "200 K": 15.7, "298 K": 18.3, "600 K": 22.2, "1000 K": 23.8}, "isochoric_specific_heat_at_298_K_J_per_g_K": 0.588, "mean_on_site_force_constant_N_per_m": {"Rb": 33, "P": 1103, "O": 385, "F": 216}, "rms_displacement_along_one_axis_at_298_K_Å": null, "rms_displacement_along_one_axis_at_0_K_Å": null, "rms_displacement_by_axis_at_298_K_Å": null}, "ground_state": {"method": "r²SCAN", "program": "dft", "energy_above_hull_meV_per_atom": 0, "magnetic_order": "none"}, "notes_on_the_results": {"notes": ["The mode of 6 cm⁻¹ at q = (0, 1/2, 0) is within the calculation's noise of zero, and so might be imaginary.", "The zone's boundary is listed only where a wave doubles the cell. The softest mode there has 70% of its kinetic energy on F, 13% on Rb and 13% on O. F moves furthest.", "A mode at Γ or on the zone's boundary is too soft, beside the calculation's noise, to be sure of its frequency or that it's real, so the displacements are unsettled and may be far off, and the sums at 50 to 200 K are less sure than the rest."]}, "run_times": {"this_property": ["r²SCAN single point (24 atoms, 32 k-points): 16 s on 4 vCPUs (AMD EPYC).", "r²SCAN single point, 92 runs: from 8 s (24 atoms, 32 k-points) to 21 s (48 atoms, 16 k-points) on 16 vCPUs (AMD EPYC), summing to 24 min.", "r²SCAN DFPT permittivity and Born charges with their ground state (24 atoms, 24 k-points, further k-points of its own for the field's response): 18 s on 16 vCPUs (AMD EPYC).", "phonopy, phonon spectrum and thermal properties from given force constants (24 atoms): 5 s on 4 vCPUs (AMD EPYC).", "phonopy, phonon density of states from given force constants (24 atoms): 3 s on 4 vCPUs (AMD EPYC).", "phonopy, phonon dispersion from given force constants (24 atoms): 2 s on 4 vCPUs (AMD EPYC).", "Together these used 6.6 vCPU-hours."]}}